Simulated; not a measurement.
{"formula": "RaPbSn", "space_group": "P3m1", "property": "band gap", "method": {"name": "HSE06, without phonons or spin–orbit coupling, but for the values that name the coupling", "program": "dft", "known_error": "In our tests on 27 semiconductors to which it gave under 1 eV, HSE06 missed the measured gap by 0.2 eV on average."}, "notes": ["HSE06's band edges were sought on its k-mesh, at points where the ground state's bands lie at or near their edges, and where its own levels pointed to a narrower gap. So a place that symmetry doesn't fix is usually taken from those bands, and is only rough.", "The change that spin–orbit coupling makes to the gap is from HSE06 made self-consistent with it.", "In our tests on 16 gaps under 4 eV, HSE06 with the coupling was 0.2 eV narrower than measured on average, and it can be 1 eV narrower in an ionic crystal.", "Coordinates of k are in the reciprocal axes of the conventional cell.", "The remaining notes are on the crystal's structure and ground state.", "Nearly all the compounds of Ra from which the hull is built are copies of like elements' compounds, so a missing competing phase is likelier than usual."], "caution": "Some of these results are doubtful; see the notes after them.", "values": {"band_gap_eV": 0.1, "gap_type": "indirect", "valence_top_at": "near k = (0.06, 0.06, 0.5)", "conduction_bottom_at": "near k = (0.28, 0, 0.13)", "least_direct_gap_eV": 0.2, "least_direct_gap_at": "near k = (0.14, 0, 0.3)", "band_gap_with_spin_orbit_eV": 0.0}, "structure": {"cell": {"a": 4.86, "c": 5.771}, "sites": [["Ra", "1a", 0, 0, 0], ["Pb", "1b", "1/3", "2/3", 0.4029], ["Sn", "1c", "2/3", "1/3", 0.61]], "relaxed_in": "r²SCAN", "starting_structure": "a guess, made by putting other elements into another crystal's structure, with its cell estimated from like compounds, by learned potentials and a fit to DFT's volumes"}, "ground_state": {"method": "r²SCAN", "program": "dft", "energy_above_hull_meV_per_atom": 7, "band_gap_eV": 0.14, "band_gap_with_spin_orbit_eV": 0.0, "magnetic_order": "none"}, "notes_on_the_results": {"notes": ["With the coupling, any gap is under 0.05 eV."]}, "run_times": {"this_property": ["HSE06 single point with band energies, 5 runs (3 atoms, 144 k-points): from 26 s (bands at 4 k-points) to 54 s (bands at 11 k-points) on 16 vCPUs (Intel Xeon), summing to 3.2 min.", "HSE06+SOC single point with band energies (3 atoms, 144 k-points, bands at 4 k-points): 68 min on 32 vCPUs (Intel Xeon).", "Together these used 37 vCPU-hours."]}}